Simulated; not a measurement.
{"formula": "Cu2CdSnS4", "space_group": "I-42m", "property": "point defect", "of": {"defect": "Sn on Cu's site"}, "method": {"name": "r²SCAN supercell at one k-point, searched from several starting structures in PBEsol, corrected for its size, and set against HSE06's band edges, with the energies of the states that are stable or nearly so from a larger supercell of 128 atoms", "program": "VASP 6.6.1, with our DFT code for the band edges and the permittivity, and pydefect 0.10.1 for the correction", "known_error": "This sort of defect wasn't checked systematically, but donors' levels deeper than 0.1 eV were 0.4 eV from measured ones on average, and anion vacancies' 0.6 eV; formation energies were 0.5 eV off for Schottky and Frenkel pairs, nearly all in halides, and a like calculation of neutral oxygen vacancies was 0.8 eV off; those tests had no larger supercell."}, "notes": ["Charges from +3 to +1 were calculated, in a supercell of 48 atoms whose images lie 10.4 Å apart. There, at one mean-value k-point, away from Γ, VASP relaxed nine defect structures with PBEsol, and then, with r²SCAN, the best at each charge that the defect held. A relaxation stops, often at its first step in the second functional, once it is predicted to gain under 4 meV more in the first or 8 meV in the second, and that gain is counted. One that runs out of steps may have up to 50 meV left. The size correction (after Kumagai and Oba) uses a static permittivity of 11.6 to 11.7 by axis, from our DFT code's perturbation theory with r²SCAN. That functional gives this crystal a direct gap of only 0.29 eV, so the permittivity is a rough one, from a coarse k-mesh that avoids the points of high symmetry.", "The remaining notes are on the crystal's structure and ground state.", "r²SCAN puts Cu's and Ag's filled d levels too high, so such a compound's gap is typically 0.6 to 1.1 eV too narrow, and can close."], "structure": {"cell": {"a": 5.582, "c": 10.882}, "sites": [["Cu", "4d", 0, 0.5, 0.25], ["Cd", "2a", 0, 0, 0], ["Sn", "2b", 0, 0, 0.5], ["S", "8i", 0.2416, 0.2416, 0.3603]], "relaxed_in": "r²SCAN", "starting_structure": "a calculated one from the Materials Project"}, "values": {"host_band_gap_eV": 1.06, "stable_charges": [3, 2, 1, 0], "further_charges_may_be_stable": true, "transition_levels": [{"charges": "+3/+2", "above_valence_band_eV": 0.04, "below_conduction_band_eV": 1.02}, {"charges": "+2/+1", "above_valence_band_eV": 0.23, "below_conduction_band_eV": 0.84}, {"charges": "+1/0", "above_valence_band_eV": 1.05, "below_conduction_band_eV": 0.01, "kind": "shallow donor"}], "formation_energy_with_fermi_level_at_valence_band_top_eV": {"+3": 0.72, "+2": 0.76, "+1": 0.99, "0": 2.04}, "formation_energy_with_fermi_level_in_mid_gap_eV": 1.52, "growth_for_these_energies": {"favours_the_defect": "most", "chemical_potentials_from_elements_at_0_K_eV": {"Sn": -0.14, "Cu": 0.0}, "in_equilibrium_with": ["the phases into which the crystal would decompose, in its place", "solid CdS from the Materials Project", "solid SnS from the Materials Project"]}, "unpaired_electrons": {"+3": 0, "+2": 1, "+1": 0}, "capture_of_a_carrier": {"charge_before": 2, "captures": "electron", "zero_phonon_line_eV": 0.84, "relaxation_energy_eV": 0.36, "mean_phonon_energy_meV": 30, "huang_rhys_factor": 12.1, "classical_barrier_to_nonradiative_capture_eV": 0.15, "emission_peak_if_radiative_eV": 0.47, "emission_width_at_300_K_eV": 0.34}}, "ground_state": {"method": "r²SCAN", "program": "our DFT code", "energy_above_hull_meV_per_atom": 6, "magnetic_order": "none"}, "notes_on_the_results": {"notes": ["Aligned by the mean electrostatic potential, HSE06's valence-band top lies 0.64 eV below r²SCAN's, and its conduction-band bottom 0.13 eV above r²SCAN's, whose gap is 0.30 eV with the supercell's settings. These values leave out spin–orbit coupling, which narrows the ground state's gap by 0.03 eV. Unless it is said below, a deep level stays put while those edges move, so its depth changes by that edge's shift.", "With r²SCAN, VASP also relaxed the states that are stable or nearly so in a larger supercell, of 128 atoms whose images lie 15.6 Å apart, and corrected them likewise. That changed their energies by +0.03 eV at +3, +0.02 eV at +2 and 0.00 eV at +1. The results include those changes, while the structures, the relaxation that follows a capture and any other state's energy are the first cell's. Counting from the valence-band top, the first cell alone gave (+3/+2) at 0.06 eV; (+2/+1) at 0.25 eV; (+1/0) shallow, about 0.012 eV from the conduction-band bottom by a hydrogen-like model.", "The level (+1/0) is shallow: no supercell had that charge, and a hydrogen-like model with a calculated band mass of 0.12 free-electron masses binds it by roughly 0.012 eV.", "At a charge of +3, it has 4 S at 2.46 Å, where Cu had 4 S at 2.31 Å. At a charge of +2, with one unpaired electron and 70% of the atoms' spin on one Sn and four S, it has 4 S at 2.61 Å, where Cu had 4 S at 2.31 Å. At a charge of +1, it has 4 S at 2.69 to 2.76 Å, where Cu had 4 S at 2.31 Å, and lies 0.3 Å off the site.", "These energies put the crystal 6 meV per atom above its competing phases of other formulas, which is within the functional's error, so it is taken as level with them, which narrows the chemical potentials' range or fixes them.", "At a charge of +2 the defect can capture an electron from the conduction-band bottom, which frees 0.84 eV. The atoms then move, by 4.7 amu^½ Å in mass-weighted distance, and give 0.36 eV to phonons, so the emission peaks at 0.47 eV. Of that relaxation, 0.04 eV is the correction for the cell's size, mostly for the ions' polarisation beyond it. The motion and its forces are only those within the cell. By the forces that set off that motion, the phonons' mean energy is 30 meV, and so the Huang–Rhys factor is 12. That makes the band 0.25 eV wide at half its height in the cold, and 0.34 eV at 300 K. The two states' parabolas cross 0.15 eV up, which is the classical barrier to capture without light. Any error in HSE06's gap passes into these energies. Stiff modes rule the phonons' mean energy, so the Huang–Rhys factor is a lower bound. In our tests in GaN, this method's emission peaks were 0.15 to 0.9 eV too low.", "No run was made at a charge of 0, so a deeper state there isn't ruled out. No run was made at a negative charge, since the search stops where PBEsol shows no level of the defect's own for more electrons, so such a state isn't ruled out. That near the valence-band top, and at so high a charge, (+3/+2) and (+2/+1) may not lie in the gap at all, given the error of the correction for the cell's size.", "The size correction reaches 1.9 eV in the first supercell, so the energy at a charge of +3 is less sure. The level (+3/+2) lies inside r²SCAN's own valence band, and would leave the gap if it moved with that edge to HSE06's. The level (+2/+1) lies inside r²SCAN's own valence band, and would leave the gap if it moved with that edge to HSE06's. The charge +2 is stable by only 0.09 eV, which is within this method's error, so it may not be stable at all. Only the nearest neighbours are listed, so longer bonds may be left out."]}, "run_times": {"this_property": ["Our DFT code, HSE06 single point with band energies (8 atoms, 5×5×5 k-mesh, bands at 2 k-points): 56 s on 16 vCPUs (AMD EPYC).", "Our DFT code, r²SCAN single point with band energies (8 atoms, 147 k-points, bands at 4 k-points): 10 s on 4 vCPUs (AMD EPYC).", "Our DFT code, r²SCAN DFPT permittivity and Born charges with their ground state (8 atoms, 75 k-points): 9.0 min on 4 vCPUs (AMD EPYC).", "Our DFT code, r²SCAN DFPT Γ-point phonons with their ground state (8 atoms, 75 k-points): 8.0 min on 16 vCPUs (AMD EPYC).", "pydefect, finite-size charge corrections, 17 runs: 2 to 3 s each on 4 vCPUs, summing to 43 s.", "Its runs, timed or not, include those on the perfect crystal, and any on an element, but not those behind its hull of competing phases."]}}